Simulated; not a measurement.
{"formula": "Hf3Cu2", "space_group": "I4/mmm", "property": "plasma frequency and Fermi velocity", "method": {"name": "r²SCAN", "program": "The DFT code and BoltzTraP2 26.3.1", "known_error": "In our tests on 28 metals, its plasma frequencies missed the measured ones by 13% in the median and were mostly too high, most of all in the magnets Fe and FeSn, at 1.7 and 2.6 times the measured."}, "notes": ["BoltzTraP2 interpolated the bands from 218 irreducible k-points. The sums over the Fermi surface are at 300 K, without spin–orbit coupling. The plasma frequency is Drude's, unscreened. All electrons are taken to have one mean free path λ, which isn't calculated. Correlations that make electrons heavier are left out."], "values": {"plasma_frequency_eV": 3.74, "rms_fermi_velocity_1e5_m_per_s": 3.76, "resistivity_times_mean_free_path_1e-16_ohm_m2": 14.4, "lowest_plasma_frequency_eV": 2.48, "highest_plasma_frequency_eV": 4.24, "resistivity_times_mean_free_path_along_best_axis_1e-16_ohm_m2": 11.2, "resistivity_times_mean_free_path_along_worst_axis_1e-16_ohm_m2": 34.1}, "structure": {"cell": {"a": 3.228, "c": 17.074}, "sites": [["Hf", "2a", 0, 0, 0], ["Hf", "4e", 0, 0, 0.3766], ["Cu", "4e", 0, 0, 0.2143]], "relaxed_in": "r²SCAN", "starting_structure": "a calculated one from the Alexandria database"}, "ground_state": {"method": "r²SCAN", "program": "dft", "energy_above_hull_meV_per_atom": 73, "magnetic_order": "none"}, "notes_on_the_results": {"notes": ["The plasma frequency is 4.24 eV in the ab plane and 2.48 along c, with a root mean square of 3.74. On their own k-mesh, these sums have 0.68 states per eV and atom at the Fermi level.", "The resistivity times λ is 11.2 × 10⁻¹⁶ Ω m² in the ab plane and 34.1 along c, with a harmonic mean of 14.4."]}, "run_times": {"this_property": ["r²SCAN single point with band energies, 3 runs (5 atoms, 576 k-points): from 17 s (bands at 87 k-points) to 35 s (bands at 320 k-points) on 4 vCPUs (Intel Xeon), summing to 79 s.", "BoltzTraP2, band interpolation and Boltzmann transport, 2 runs (5 atoms, 4 bands): 5 s (87 irreducible k-points) and 6 s (218 irreducible k-points) on 4 vCPUs (AMD EPYC).", "Together these used 6.0 vCPU-minutes."]}}